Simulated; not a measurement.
{"formula": "CrCo2Ni9", "space_group": "P4/mmm", "property": "magnetocrystalline anisotropy and orbital moments", "method": {"name": "r²SCAN with spin–orbit coupling, in the projected form, by second variation, summed by tetrahedra", "program": "dft", "known_error": "On 20 ferromagnetic metals in our tests, given their measured structures and orders, it had the measured easy direction for 16 and the anisotropy constant within a factor of two for 10, but another order can reverse its sign. r²SCAN has no unique form for spins that can tilt. On 60 random magnets with small cells, in the DFT code but with smearing, older PAW data and coarser k-meshes, the spin–orbit part in its multicollinear form, which we trust less, differed from the projected form's by a median of 21%, and had the other sign for 6. In the projected form, second variation came within 10% of self-consistent runs for 56 of the 58 of those that had both."}, "notes": ["The anisotropy field is 2K/M, the magnetic hardness is √(K/μ₀M²), and the bound on the energy product is for a coercivity as large as that field.", "The anisotropy is for 0 K, and includes the dipolar energy. We haven't tested the orbital moments against measurements.", "An element's sites are numbered as they come in the structure.", "The remaining notes are on the crystal's structure and ground state.", "r²SCAN puts the magnetic metals Cr, Fe and Co too low in energy beside many of their compounds, so one that has been made can seem unstable, most of all where that element is among its competing phases.", "r²SCAN can give a metal moments that are too large, or that the real one lacks, and can choose the wrong order."], "values": {"anisotropy_constant_MJ_per_m3": 0.6, "anisotropy_energy_meV_per_magnetic_atom": 0.04, "easy_axis": "c", "direction_is_clear_of_the_k_point_error": true, "anisotropy_field_T": 1.3, "magnetic_hardness_parameter": 0.75, "bound_on_the_energy_product_kJ_per_m3": 265, "spin_magnetisation_T": 1.15, "orbital_moments_μB": {"spins along c": {"Cr": -0.004, "Co": 0.091, "Ni1": 0.018, "Ni2": 0.051, "Ni3": 0.054, "Ni4": 0.039}, "spins along a": {"Cr": -0.003, "Co": 0.094, "Ni1": 0.03, "Ni2": 0.045, "Ni3": 0.048, "Ni4": 0.036}}}, "structure": {"cell": {"a": 3.488, "c": 10.647}, "sites": [["Cr", "1a", 0, 0, 0], ["Co", "2g", 0, 0, 0.3341], ["Ni", "1c", 0.5, 0.5, 0], ["Ni", "2e", 0, 0.5, 0.5], ["Ni", "2h", 0.5, 0.5, 0.3352], ["Ni", "4i", 0, 0.5, 0.1709]], "relaxed_in": "r²SCAN", "starting_structure": "a calculated one from the Alexandria database"}, "ground_state": {"method": "r²SCAN", "program": "dft", "energy_above_hull_meV_per_atom": 35, "magnetic_order": "ferromagnetic"}, "notes_on_the_results": {"notes": ["Spin–orbit coupling is added to the collinear state by second variation. In r²SCAN the spin moments within atomic spheres are Cr 2.67, Co 2.07, Ni1 0.65, Ni2 0.78, Ni3 0.83, Ni4 0.69 μB. The magnetic atoms are taken to be those of Cr, Co, Ni1, Ni2, Ni3 and Ni4.", "The easy axis is c. Spins at right angles to it, along a, cost 0.040 meV per magnetic atom more, so K = 0.60 MJ/m³, to within about 0.04 from the k-points and how they are summed.", "In meV per magnetic atom, the energy along a less that along c is made of +0.046 from spin–orbit coupling in second variation with smearing, −0.005 from removing the smearing and −0.001 from the dipolar fields between the atoms (without a sample's shape). Half the change in each element's spin–orbit energy is Cr +0.000, Co −0.038, Ni +0.085. That splits what two elements cause together equally between them, and would add up to the first part if second order were exact.", "Orbital moments are means over a site's atoms, projected on orthogonalised (Löwdin) atomic orbitals, in second variation, and positive where parallel to the atom's spin.", "The dipolar part is summed over the spin density of the run without spin–orbit coupling. It leaves out each atom's field on itself, taking an atom to be all the points that lie nearest to it.", "In its projected form, r²SCAN sees the spin density only along the direction that is being tested, so a tilt of the spins away from that direction has no exchange field.", "The finest k-mesh has 2,304 points. The directions' energies are summed on it by tetrahedra, which have no smearing but converge more slowly with the k-mesh. The density, the spin and orbital moments and the elements' shares have a Gaussian smearing of 0.1 eV. The PAW data and the cutoff, of 561 eV, are the defaults of the DFT code."]}, "run_times": {"this_property": ["r²SCAN single point (12 atoms, 288 k-points, spin-polarised): 30 s on 4 vCPUs (Intel Xeon).", "NumPy and SciPy, dipolar sum over the spin density: 5 s on 4 vCPUs (Intel Xeon).", "r²SCAN single point with force-theorem magnetic anisotropy, continued from the converged state (12 atoms, 288 k-points, 2,304-point k-mesh for the non-self-consistent bands, spin-polarised): 4.4 min on 4 vCPUs (Intel Xeon).", "Together these used 20 vCPU-minutes."]}}